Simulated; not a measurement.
{"formula": "Pd3Au2Zn2", "space_group": "R-3m", "property": "optical response and colour of a metal", "method": {"name": "r²SCAN", "program": "dft", "known_error": "In our tests on 21 metals, its reflectance near 633 nm missed the measured one by 4 percentage points in the median, but by 19 to 28 in copper, TiN and AuAl₂, and in an earlier test by 38 in VN."}, "notes": ["The spectrum is that of independent particles, without local fields or spin–orbit coupling. The free electrons' damping isn't calculated, but taken as 0.1 eV. The transitions between bands are smeared by 0.1 eV, and their lifetimes, which would smooth peaks and dips, are left out.", "A reflectance is a flat surface's at normal incidence, and the colour is that of its mirror reflection in daylight. They and ε are means over polarisations. The film is free-standing and has that mean ε, and the sunlight is AM1.5G. The sphere is far smaller than the wavelength, and a value for a range is a mean over photon energy.", "r²SCAN puts the filled d bands of Au too high, so any transitions from them begin too low, in a true metal by some tenths of an eV.", "The lowest plasmon is taken as the first energy at which ε₁ rises through zero with an ε₂ under 2, or under 5 if that zero is sharp."], "caution": "The crystal's structure or ground state is in some doubt; see the notes after the results.", "structure": {"cell": {"a": 4.308, "c": 21.086}, "sites": [["Pd", "3a", 0, 0, 0], ["Pd", "6c", 0, 0, 0.2629], ["Au", "6c", 0, 0, 0.1318], ["Zn", "6c", 0, 0, 0.3866]], "relaxed_in": "r²SCAN", "starting_structure": "a calculated one from the Alexandria database"}, "values": {"unscreened_plasma_energy_of_free_electrons_eV": 5.48, "least_unscreened_plasma_energy_over_polarisations_eV": 5.42, "polarisation_of_plasmon_and_onset": "none, as they are those of the mean ε", "lowest_plasmon_eV": null, "interband_onset_eV": null, "reflectance_percent": {"450 nm": 53, "550 nm": 58, "633 nm": 60, "650 nm": 60}, "permittivity_at_633_nm": {"ε1": -6.7, "ε2": 18}, "interband_ε2": {"0.5 eV": 38, "0.75 eV": 51, "1 eV": 24, "1.25 eV": 18, "1.5 eV": 21, "2 eV": 17, "3 eV": 9.3, "5 eV": 4.8}, "plasmonic_quality_−ε1/ε2_at_633_nm": 0.38, "colour_CIELAB": {"L*": 81, "a*": 0, "b*": 4, "C*": 4}, "sunlight_absorbed_by_an_opaque_piece_percent": 36, "daylight_through_a_10_nm_film_percent": 28, "width_of_hyperbolic_range_eV": 0.0, "absorption_of_a_small_sphere_in_water_um2_per_um3": {"400 to 700 nm": 21, "700 to 1350 nm": 5.8}, "mean_interband_ε2_from_800_to_2500_nm": 30}, "ground_state": {"method": "r²SCAN", "program": "dft", "energy_above_hull_meV_per_atom": 85, "magnetic_order": "none"}, "notes_on_the_results": {"notes": ["The free electrons' plasma energy is 5.48 eV (5.4 across c and 5.6 along c). The mean ε₁ first rises through zero at 6.36 eV, but with an ε₂ of 3.8 that is too damped to count as a plasmon. With such a loss a zero counts only if its width is under a fifth of its energy, and this one's width is more than that energy. The mean ε has no plasmon up to 24 eV.", "The mean ε₂ of the transitions between bands is already over 1 at 0.3 eV, the lowest energy that is looked at, so no onset is given.", "At 633 nm, depending on the polarisation, it reflects 58% across c and 63% along c, a contrast of 5 points.", "The absorption of a small sphere of it in water has no strong, clear peak between 0.5 and 5 eV, but rises to 80 μm² per μm³ by 5 eV. The sphere's plasmon needs ε₁ near −3.5 and a small ε₂.", "From 5.36 eV to 6.40 eV, ε₁ is negative for one polarisation and positive for another, and that is the widest of several such stretches. But to count as hyperbolic it has to be larger in size than ε₂ in both, and no such range is 0.05 eV wide. Within that stretch it comes nearest at 5.72 eV, where ε is −0.36 + 4.5i across c and 0.37 + 4.5i along c.", "The remaining notes are on the crystal's structure and ground state.", "The crystal's relaxation moved far from the starting structure.", "The crystal's relaxation began in space group C2/m with 7 atoms in the primitive cell, and ended within 0.03 Å of the higher symmetry of space group R-3m."]}, "run_times": {"this_property": ["r²SCAN single point with independent-particle optics (7 atoms, 500 k-points, 109 bands, k·p interpolation between the k-points): 2.5 min on 4 vCPUs (Intel Xeon)."]}}